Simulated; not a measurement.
{"formula": "Ca3SnH2", "space_group": "Cmcm", "property": "band gap", "method": {"name": "HSE06, without phonons or spin–orbit coupling, but for the values that name the coupling", "program": "dft"}, "notes": ["The change that spin–orbit coupling makes to the gap is from HSE06 made self-consistent with it."], "structure": {"cell": {"a": 8.852, "b": 11.364, "c": 5.233}, "sites": [["Ca", "4c", 0, 0.1094, 0.25], ["Ca", "8g", 0.2027, 0.3891, 0.25], ["Sn", "4c", 0, 0.6932, 0.25], ["H", "8e", 0.1516, 0, 0]], "relaxed_in": "r²SCAN", "starting_structure": "a measured one from the Crystallography Open Database"}, "values": {"band_gap_eV": 0.55, "gap_type": "direct", "valence_top_at": "Γ", "conduction_bottom_at": "Γ", "least_direct_gap_eV": 0.55, "band_gap_with_spin_orbit_eV": 0.51, "least_direct_gap_with_spin_orbit_eV": 0.51}, "ground_state": {"method": "r²SCAN", "program": "dft", "energy_above_hull_meV_per_atom": 0, "band_gap_eV": 0.39, "band_gap_with_spin_orbit_eV": 0.36, "magnetic_order": "none"}, "notes_on_the_results": {"on_the_method": {"known_error": "In our tests on 27 semiconductors to which it gave under 1 eV, HSE06 missed the measured gap by 0.2 eV on average."}}, "run_times": {"this_property": ["HSE06 single point with band energies (12 atoms, 54 k-points, bands at 3 k-points): 25 s on 16 vCPUs (AMD EPYC).", "HSE06 single point (12 atoms, 16 k-points): 7 s on 16 vCPUs (AMD EPYC).", "HSE06+SOC single point (12 atoms, 16 k-points): 32 s on 16 vCPUs (AMD EPYC).", "Together these used 17 vCPU-minutes."]}}